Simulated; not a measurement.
{"formula": "Sr2CrN3", "space_group": "P-1", "property": "phonon spectrum", "method": {"name": "harmonic phonons by finite displacements in r²SCAN", "program": "The DFT code for the forces and phonopy 4.13 for the interpolation, with our own scripts for the force constants and sums", "known_error": "In our tests of r²SCAN on insulators without moments, the highest optical frequency at Γ, without any longitudinal shift, was typically 1.3% from the measured one (91 crystals) and the entropy at 298 K 1.2% (62), with nine in ten within about 6 and 4%, but one soft polar mode was 30% too low."}, "notes": ["The force constants are from frozen waves at 8 distinct wavevectors, on a superlattice that is at least 11 Å across.", "The LO–TO splitting is from Born charges and ε∞ found by perturbation theory with r²SCAN.", "The optical frequencies at Γ are without the shift of the longitudinal modes.", "The sums over the modes are given whether or not the crystal survives to each temperature, and leave out anharmonicity and thermal expansion.", "An instability between the calculated wavevectors could be missed, as could a weak one to a uniform strain.", "The Debye temperature is that of a Debye spectrum with the same mean frequency, and can lie far from the usual one, which rests on the sound waves.", "The dispersion's lines are in the reciprocal axes of the conventional cell, and run from Γ up to the wave that doubles the primitive cell. A point with * is interpolated, which is least sure for the lowest branches, and can make a real mode imaginary. At ζ = 0 the longitudinal modes have their shift for that direction.", "Wavevectors q are in the reciprocal axes of the conventional cell."], "structure": {"cell": {"a": 5.716, "b": 5.952, "c": 6.644, "alpha": 72.94, "beta": 67.99, "gamma": 64.38}, "sites": [["Sr", "2i", 0.0839, 0.1851, 0.1699], ["Sr", "2i", 0.3416, 0.557, 0.3032], ["Cr", "2i", 0.3617, 0.0575, 0.6819], ["N", "2i", 0.1327, 0.3542, 0.7372], ["N", "2i", 0.3089, 0.9163, 0.4923], ["N", "2i", 0.4003, 0.8377, 0.909]], "relaxed_in": "r²SCAN", "starting_structure": "a measured one from the Crystallography Open Database"}, "values": {"has_imaginary_modes": false, "highest_frequency_cm-1": 899, "optical_frequencies_at_gamma_cm-1": [98, 120, 120, 122, 126, 144, 161, 162, 170, 175, 177, 184, 201, 205, 242, 273, 301, 319, 322, 365, 407, 410, 429, 452, 489, 492, 576, 734, 750, 768, 781, 818, 880], "highest_longitudinal_frequency_at_gamma_cm-1": 898, "frequencies_at_zone_boundary_cm-1": {"q = (1/2, 0, 1/2)": [52, 78, 96, 105, 112, 116, 120, 134, 144, 150, 152, 173, 189, 189, 196, 202, 212, 222, 281, 318, 319, 345, 360, 408, 424, 436, 452, 474, 487, 581, 716, 771, 784, 790, 862, 876], "q = (1/2, 0, 0)": [59, 86, 96, 103, 105, 116, 119, 129, 144, 154, 155, 167, 193, 194, 196, 205, 209, 228, 276, 309, 310, 344, 362, 415, 426, 435, 449, 483, 488, 580, 710, 767, 801, 816, 825, 876], "q = (1/2, 1/2, 1/2)": [68, 70, 102, 106, 109, 112, 122, 138, 139, 151, 155, 157, 190, 195, 197, 215, 222, 230, 278, 300, 313, 346, 364, 398, 417, 426, 463, 485, 497, 581, 722, 764, 784, 790, 829, 878], "q = (1/2, 1/2, 0)": [71, 77, 88, 105, 108, 116, 124, 136, 144, 158, 161, 175, 187, 197, 205, 215, 217, 236, 267, 289, 314, 340, 365, 400, 418, 437, 460, 481, 483, 581, 719, 757, 789, 802, 849, 873], "q = (0, 0, 1/2)": [72, 76, 87, 92, 109, 121, 125, 138, 144, 156, 160, 168, 169, 176, 190, 207, 209, 228, 267, 284, 328, 366, 371, 394, 410, 422, 450, 480, 506, 576, 736, 750, 770, 799, 865, 888], "q = (0, 1/2, 0)": [79, 79, 92, 95, 112, 114, 129, 142, 148, 150, 161, 175, 176, 188, 194, 205, 209, 227, 273, 300, 307, 316, 360, 399, 425, 433, 444, 480, 496, 577, 740, 749, 800, 809, 874, 880], "q = (0, 1/2, 1/2)": [83, 85, 105, 107, 112, 116, 121, 132, 138, 148, 155, 160, 181, 182, 194, 206, 210, 219, 247, 302, 316, 360, 360, 396, 415, 422, 454, 478, 490, 576, 744, 751, 794, 825, 836, 886]}, "dispersion_cm-1": {"(ζ, 0, 0)": {"ζ = 0": [0, 0, 0, 98, 120, 122, 126, 128, 144, 161, 162, 175, 177, 183, 194, 205, 242, 242, 284, 302, 319, 324, 365, 407, 410, 429, 458, 489, 493, 576, 734, 753, 781, 810, 831, 880], "ζ = 1/4*": [44, 57, 81, 101, 113, 116, 123, 126, 141, 154, 159, 163, 182, 192, 196, 203, 229, 247, 284, 291, 321, 332, 364, 411, 415, 435, 455, 482, 493, 578, 720, 762, 791, 812, 829, 879], "ζ = 1/2": [59, 86, 96, 103, 105, 116, 119, 129, 144, 154, 155, 167, 193, 194, 196, 205, 209, 228, 276, 309, 310, 344, 362, 415, 426, 435, 449, 483, 488, 580, 710, 767, 801, 816, 825, 876]}, "(0, ζ, 0)": {"ζ = 0": [0, 0, 0, 98, 120, 120, 124, 126, 144, 161, 162, 170, 175, 177, 201, 205, 239, 242, 286, 302, 319, 323, 365, 407, 410, 429, 456, 489, 492, 576, 734, 751, 781, 810, 880, 885], "ζ = 1/4*": [43, 52, 92, 103, 106, 111, 126, 134, 142, 155, 159, 170, 175, 181, 197, 206, 228, 237, 285, 290, 314, 322, 362, 404, 419, 431, 451, 485, 493, 577, 737, 750, 788, 812, 878, 882], "ζ = 1/2": [79, 79, 92, 95, 112, 114, 129, 142, 148, 150, 161, 175, 176, 188, 194, 205, 209, 227, 273, 300, 307, 316, 360, 399, 425, 433, 444, 480, 496, 577, 740, 749, 800, 809, 874, 880]}, "(0, 0, ζ)": {"ζ = 0": [0, 0, 0, 98, 120, 120, 125, 126, 144, 161, 162, 172, 175, 177, 184, 205, 242, 252, 273, 302, 319, 322, 365, 407, 413, 429, 459, 489, 500, 576, 734, 750, 769, 781, 880, 880], "ζ = 1/4*": [39, 47, 84, 94, 113, 115, 123, 132, 143, 154, 163, 168, 176, 182, 189, 196, 227, 237, 279, 288, 325, 342, 367, 405, 411, 425, 455, 483, 504, 576, 735, 750, 769, 791, 871, 886], "ζ = 1/2": [72, 76, 87, 92, 109, 121, 125, 138, 144, 156, 160, 168, 169, 176, 190, 207, 209, 228, 267, 284, 328, 366, 371, 394, 410, 422, 450, 480, 506, 576, 736, 750, 770, 799, 865, 888]}}, "density_of_states": {"bin_width_cm-1": 50, "percent_of_modes": [1, 8, 17, 15, 8, 5, 6, 4, 8, 8, 0, 3, 0, 0, 3, 6, 3, 4]}, "mean_frequency_cm-1": 342, "mean_frequency_by_element_cm-1": {"Sr": 134, "Cr": 389, "N": 465}, "debye_temperature_of_the_mean_frequency_K": 656, "widest_gap_cm-1": 129, "branch_groups": [{"branches": 23, "range_cm-1": [0, 371], "kinetic_energy_percent": {"Sr": 52, "N": 33, "Cr": 15}}, {"branches": 4, "range_cm-1": [394, 464], "kinetic_energy_percent": {"N": 84, "Cr": 16}}, {"branches": 2, "range_cm-1": [473, 506], "kinetic_energy_percent": {"N": 76, "Cr": 24}}, {"branches": 1, "range_cm-1": [576, 581], "kinetic_energy_percent": {"N": 77, "Cr": 22}}, {"branches": 6, "range_cm-1": [710, 899], "kinetic_energy_percent": {"N": 80, "Cr": 20}}], "zero_point_energy_meV_per_atom": 63.6, "vibrational_free_energy_meV_per_atom": {"50 K": 63, "100 K": 61, "200 K": 50, "298 K": 30, "600 K": -65, "1000 K": -248}, "vibrational_entropy_J_per_K_mol_atoms": {"50 K": 1.7, "100 K": 6.4, "200 K": 15.3, "298 K": 22.4, "600 K": 37.5, "1000 K": 49.6}, "isochoric_heat_capacity_J_per_K_mol_atoms": {"50 K": 4.0, "100 K": 9.7, "200 K": 16.1, "298 K": 19.4, "600 K": 23.1, "1000 K": 24.2}, "isochoric_specific_heat_at_298_K_J_per_g_K": 0.432, "mean_on_site_force_constant_N_per_m": {"Sr": 105, "Cr": 637, "N": 223}, "rms_displacement_along_one_axis_at_298_K_Å": {"Sr": 0.085, "Cr": 0.064, "N": 0.091}, "rms_displacement_along_one_axis_at_0_K_Å": {"Sr": 0.041, "Cr": 0.036, "N": 0.06}, "rms_displacement_by_axis_at_298_K_Å": {"Sr": {"a": 0.096, "b": 0.08, "c": 0.081}, "Cr": {"a": 0.068, "b": 0.064, "c": 0.063}, "N": {"a": 0.102, "b": 0.092, "c": 0.086}}}, "ground_state": {"method": "r²SCAN", "program": "dft", "energy_above_hull_meV_per_atom": 0, "magnetic_order": "none"}, "notes_on_the_results": {"notes": ["The zone's boundary is listed only where a wave doubles the cell. The softest mode there has 78% of its kinetic energy on Sr and 21% on N.", "The remaining notes are on the crystal's structure and ground state.", "At its size, the gap in r²SCAN is typically 20 to 40% too narrow, by our tests, and can be under half the real one."]}, "run_times": {"this_property": ["r²SCAN single point, 163 runs: from 16 s (12 atoms, 384 k-points) to 83 s (24 atoms, 192 k-points) on 16 vCPUs (AMD EPYC), summing to 2.1 h.", "r²SCAN DFPT permittivity and Born charges with their ground state (12 atoms, 120 k-points, further k-points of its own for the field's response): 41 s on 16 vCPUs (AMD EPYC).", "phonopy, phonon spectrum and thermal properties from given force constants (12 atoms): 6 s on 4 vCPUs (AMD EPYC).", "phonopy, phonon density of states from given force constants (12 atoms): 4 s on 4 vCPUs (AMD EPYC).", "phonopy, phonon dispersion from given force constants (12 atoms): 2 s on 4 vCPUs (AMD EPYC).", "Together these used 33 vCPU-hours."]}}